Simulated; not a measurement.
{"formula": "TlFe2SnO6", "space_group": "P1", "property": "band gap", "method": {"name": "HSE06, without phonons or spin–orbit coupling", "program": "dft", "known_error": "In our tests on 44 magnetic insulators of 3d metals, HSE06 missed the measured gap, mostly an edge of absorption, by 0.7 eV on average, and was usually too wide."}, "notes": ["The least direct gap is taken within one spin.", "Spin–orbit coupling, which is left out, may narrow or close this gap.", "In our tests on 202 insulators with thallium, it took 0.15 eV off the gap in the median, and up to 1.0.", "HSE06's band edges were sought on its k-mesh, at points where the ground state's bands lie at or near their edges, and where its own levels pointed to a narrower gap. So a place that symmetry doesn't fix is usually taken from those bands, and is only rough.", "HSE06 can hold up moments and open a false gap in a compound that is really a metal, as many with one d electron or a mixed valence are.", "HSE06 with spin–orbit coupling isn't set up here for magnets.", "Coordinates of k are in the reciprocal axes of the conventional cell.", "The remaining notes are on the crystal's structure and ground state.", "r²SCAN+U can choose the wrong magnetic order, or give one to a crystal that really has none."], "caution": "The crystal's structure or ground state is in some doubt; see the notes after the results.", "structure": {"cell": {"a": 5.339, "b": 5.394, "c": 5.621, "alpha": 91.35, "beta": 117.68, "gamma": 119.36}, "sites": [["Tl", "1a", 0, 0, 0], ["Fe", "1a", 0.4345, 0.2114, 0.6592], ["Fe", "1a", 0.4516, 0.7234, 0.1798], ["Sn", "1a", 0.0278, 0.5127, 0.5457], ["O", "1a", 0.2524, 0.4473, 0.3618], ["O", "1a", 0.2696, 0.3493, 0.8558], ["O", "1a", 0.5046, 0.9109, 0.8633], ["O", "1a", 0.558, 0.1096, 0.3736], ["O", "1a", 0.9123, 0.7988, 0.3689], ["O", "1a", 0.9473, 0.589, 0.8663]], "relaxed_in": "r²SCAN+U (U = 2.5 eV on Fe)", "starting_structure": "a calculated one from the Alexandria database"}, "values": {"band_gap_eV": 0.24, "gap_type": "between opposite spins", "valence_top_at": "near k = (0.55, 0, −0.31)", "conduction_bottom_at": "Γ", "least_direct_gap_eV": 0.39, "least_direct_gap_at": "Γ", "band_gap_with_spin_orbit_eV": null, "sizes_of_the_largest_moments_within_atomic_spheres_μB": {"Fe": 3.99}}, "ground_state": {"method": "r²SCAN+U", "program": "dft", "energy_above_hull_meV_per_atom": 125, "band_gap_eV": 0.0, "band_gap_with_spin_orbit_eV": 0.0, "magnetic_order": "ferrimagnetic"}, "notes_on_the_results": {"notes": ["The valence top is in the majority spin, and the conduction bottom in the other.", "The remaining notes are on the crystal's structure and ground state.", "The crystal comes out as a metal with its U, which suits insulators: a U favours moments, and an order of charges or orbitals that would open a gap can be missed."]}, "run_times": {"this_property": ["HSE06 single point with band energies, 3 runs (10 atoms, 5×5×5 k-mesh, spin-polarised): from 71 s (bands at 10 k-points) to 2.0 min (bands at 7 k-points) on 16 vCPUs, summing to 4.8 min.", "PBEsol+U single point, 2 runs (10 atoms, 3×3×3 k-mesh, spin-polarised): 18 to 22 s each on 4 vCPUs (Intel Xeon).", "PBEsol+U search for the lowest filling of the orbitals (10 atoms, 3×3×3 k-mesh, spin-polarised, light settings): 71 s on 4 vCPUs (Intel Xeon).", "Together these used 83 vCPU-minutes."]}}